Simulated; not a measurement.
{"formula": "CaCd2As2", "space_group": "P-3m1", "property": "spin–orbit splittings at the band edges", "method": {"name": "r²SCAN with spin–orbit coupling", "program": "dft", "known_error": "In our tests on 11 semiconductors with no atom heavier than tellurium, r²SCAN's split-off energies were typically 5% under the measured ones (in Carrier and Wei, arXiv:cond-mat/0403409), while its gaps are usually too narrow, and its spin splittings have had only one test against measurement (Sakano et al., arXiv:1205.3005)."}, "notes": ["The bands, and so the gap, were made self-consistent with spin–orbit coupling, with no atom moved.", "The crystal has an inversion, which with time reversal keeps every level twofold, so no band's spins are split."], "structure": {"cell": {"a": 4.408, "c": 7.195}, "sites": [["Ca", "1a", 0, 0, 0], ["Cd", "2d", "1/3", "2/3", 0.3662], ["As", "2d", "1/3", "2/3", 0.7625]], "relaxed_in": "r²SCAN", "starting_structure": "a measured one from the Crystallography Open Database"}, "values": {"r²SCAN_gap_without_the_coupling_eV": 0.77, "r²SCAN_gap_with_the_coupling_eV": 0.68, "valence_top_at": "Γ", "conduction_bottom_at": "Γ", "valence_split_off_energy_eV": 0.27, "valence_spin_splitting_meV": 0, "valence_spin_splitting_coefficient_α_eV_Å": 0, "conduction_spin_splitting_meV": 0, "conduction_spin_splitting_coefficient_α_eV_Å": 0}, "ground_state": {"method": "r²SCAN", "program": "dft", "energy_above_hull_meV_per_atom": 0, "magnetic_order": "none"}, "notes_on_the_results": {"notes": ["Without the coupling, the valence edge at Γ has three levels within 143 meV. With it, the second pair of levels there lies 87 meV lower than the first, and the third 341 meV lower. That fits one threefold level which the crystal field has split, with a split-off energy of 269 meV, though the levels' orbitals weren't examined.", "Without the coupling, the conduction edge isn't a threefold level that lies clear of the other bands, so it gets no split-off energy.", "The remaining notes are on the crystal's structure and ground state.", "At its size, the gap in r²SCAN is typically 20 to 40% too narrow, by our tests, and can be under half the real one."]}, "run_times": {"this_property": ["r²SCAN+SOC single point with band energies (5 atoms, 144 k-points, with a search for the band edges): 31 s on 16 vCPUs (Intel Xeon)."]}}